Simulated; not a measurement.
{"formula": "Pd6CuTe", "space_group": "C2/m", "property": "optical response and colour of a metal", "method": {"name": "r²SCAN", "program": "dft", "known_error": "In our tests on 21 metals, its reflectance near 633 nm missed the measured one by 4 percentage points in the median, but by 19 to 28 in copper, TiN and AuAl₂, and in an earlier test by 38 in VN."}, "notes": ["The spectrum is that of independent particles, without local fields or spin–orbit coupling. The free electrons' damping isn't calculated, but taken as 0.1 eV. The transitions between bands are smeared by 0.1 eV, and their lifetimes, which would smooth peaks and dips, are left out.", "A reflectance is a flat surface's at normal incidence, and the colour is that of its mirror reflection in daylight. They and ε are means over polarisations. The film is free-standing and has that mean ε, and the sunlight is AM1.5G. The sphere is far smaller than the wavelength, and a value for a range is a mean over photon energy.", "The lowest plasmon is taken as the first energy at which ε₁ rises through zero with an ε₂ under 2, or under 5 if that zero is sharp."], "structure": {"cell": {"a": 8.561, "b": 4.106, "c": 7.898, "beta": 117.7}, "sites": [["Pd", "4i", 0.2399, 0, 0.8754], ["Pd", "4i", 0.2494, 0, 0.3694], ["Pd", "4i", 0.4975, 0, 0.7698], ["Cu", "2a", 0, 0, 0], ["Te", "2c", 0, 0, 0.5]], "relaxed_in": "r²SCAN", "starting_structure": "a calculated one from the Alexandria database"}, "values": {"unscreened_plasma_energy_of_free_electrons_eV": 3.78, "least_unscreened_plasma_energy_over_polarisations_eV": 3.14, "polarisation_of_plasmon_and_onset": "in the direction in which the crystal conducts best", "lowest_plasmon_eV": null, "interband_onset_eV": null, "reflectance_percent": {"450 nm": 55, "550 nm": 62, "633 nm": 65, "650 nm": 65}, "permittivity_at_633_nm": {"ε1": -9.9, "ε2": 21}, "interband_ε2": {"0.5 eV": 93, "0.75 eV": 72, "1 eV": 51, "1.25 eV": 40, "1.5 eV": 30, "2 eV": 20, "3 eV": 11, "5 eV": 5.7}, "plasmonic_quality_−ε1/ε2_at_633_nm": 0.47, "colour_CIELAB": {"L*": 83, "a*": 0, "b*": 6, "C*": 6}, "sunlight_absorbed_by_an_opaque_piece_percent": 34, "daylight_through_a_10_nm_film_percent": 24, "width_of_hyperbolic_range_eV": 0.0, "absorption_of_a_small_sphere_in_water_um2_per_um3": {"400 to 700 nm": 18, "700 to 1350 nm": 4.0}, "mean_interband_ε2_from_800_to_2500_nm": 55}, "ground_state": {"method": "r²SCAN", "program": "dft", "energy_above_hull_meV_per_atom": 31, "magnetic_order": "none"}, "notes_on_the_results": {"notes": ["The free electrons' plasma energy is 3.78 eV (4.5 at 16° from a, 3.6 at 12° from c and 3.1 along b). The plasmon is given for light polarised in the direction in which the crystal conducts best. That polarisation's ε₁ first rises through zero at 6.00 eV, but with an ε₂ of 4.5 that is too damped to count as a plasmon. With such a loss a zero counts only if its width is under a fifth of its energy, and this one's width is more than that energy. That polarisation has no plasmon up to 24 eV.", "For light polarised in the direction in which the crystal conducts best, the ε₂ of the transitions between bands is already over 1 at 0.3 eV, the lowest energy that is looked at, so no onset is given.", "At 633 nm, depending on the polarisation, the reflectance runs from 63 to 69%, a contrast of 6 points.", "The absorption of a small sphere of it in water has no strong, clear peak between 0.5 and 5 eV, but rises to 79 μm² per μm³ by 5 eV. The sphere's plasmon needs ε₁ near −3.5 and a small ε₂.", "From 5.67 eV to 6.49 eV, ε₁ is negative for one polarisation and positive for another, and that is the widest of several such stretches. But to count as hyperbolic it has to be larger in size than ε₂ in both, and no such range is 0.05 eV wide. Within that stretch it comes nearest at 6.00 eV, where ε is −0.65 + 4.8i nearly perpendicular to the ab plane and 0.49 + 4.9i along b."]}, "run_times": {"this_property": ["r²SCAN single point with independent-particle optics (8 atoms, 480 k-points, 240-point k-mesh for the optics, 141 bands, k·p interpolation between the k-points): 2.0 min on 4 vCPUs (AMD EPYC)."]}}